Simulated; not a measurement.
{"material": "amorphous Zr₅₄Ti₂₆Al₂₀ oxide", "family": "amorphous high-κ oxides", "design": {"base": "Zr", "second": "Al", "second_percent": 20, "third": "Ti", "third_percent": 26, "fourth": null, "fourth_percent": 0, "nitrogen": 0}, "nominal_atomic_percent": {"Al": 6.9, "O": 65.52, "Ti": 8.97, "Zr": 18.62}, "method": "One cell of this glass, which learned potentials quenched from the melt and DFT then relaxed. One cell's values scatter about the glass's. Springs kept the hot anions from pairing. So fast a quench leaves more disorder than a real glass has, and the composition may really crystallise or unmix. VASP then calculated the cells in r²SCAN+rVV10 at one k-point, without spin. A cell counts as relaxed if no force is over 0.15 eV/Å. A learned potential proposes how the ions follow a strain or a field, and directions in which it slides are pinned. That can leave one cell's modulus a fifth too high. The moduli are Voigt's averages, an upper bound. Neighbours are counted within 1.32 times the cation's usual distance to its three nearest anions, and their means are over the cations. The mean bond length averages each kind of bond's median. The formation energy is from the elements' crystals and molecules, whose runs had their own cutoff and k-meshes, with no correction. The electrons' responses are plain r²SCAN's. The spectrum is of independent electrons on a finer mesh, with the empty bands raised by HSE06's shift. Tauc's line is fitted where α is 30,000 to 200,000 per cm, and no gap is given where it ends well below the cells' lowest transitions. The index is at 633 nm, from ε∞ in a finite field, with that spectrum's dispersion.", "check_against_measurements": {"summary": "Against measurements on dense films and bulk glasses of oxides and oxynitrides, this method's mean error, and its root-mean-square error in a change, were: density 1% low and 5% (45 cases); Young's modulus 18% low and 21% (29 cases); index 1% high and 3% (34 cases); dielectric constant κ 3% low and 37% (76 cases); Tauc gap 13% low and 23% (31 cases, and 1 with no value). Over amorphous materials of all sorts, they were 1% high and 2% for 50 bond lengths, and 1% high and 13% for 53 coordination numbers. No formation energy or thermal conductivity was compared.", "properties": {"density": {"bar": "met", "least_change_taken_as_resolved": "12%"}, "Young's modulus": {"bar": "missed, with an error in a change of 21% (23% among films), against a bar of 11% and 64% for predicting no change", "least_change_taken_as_resolved": "26%"}, "refractive index": {"bar": "missed, with an error in a change of 4.1% among films, against a bar of 3.5% and 19% for predicting no change", "least_change_taken_as_resolved": "7%"}, "dielectric constant κ": {"bar": "missed, with an error in a change of 37% (45% among films), against a bar of 15% and 90% for predicting no change", "least_change_taken_as_resolved": "57%"}, "Tauc gap": {"bar": "missed, with an error in a change of 23%, against a bar of 9% and 39% for predicting no change", "least_change_taken_as_resolved": "26%"}, "mean bond length": {"bar": "missed, with an error in a change of 2.7% among films, against a bar of 2% and 22% for predicting no change", "least_change_taken_as_resolved": "4%"}, "mean coordination number": {"bar": "missed, with an error in a change of 13% (15% among films), against a bar of 10% and 69% for predicting no change", "least_change_taken_as_resolved": "17%"}}}, "known_limit": "In the comparison with measurements, five of nine films with much La or Zr had a calculated κ of 1.6 to 1.8 times the measured one, though two of LaLuO₃ had a third too little. So a rise in κ that comes from adding either may not be real.", "atoms_in_the_cell": {"Al": 6, "O": 65, "Ti": 9, "Zr": 19}, "density_g_per_cm3": 4.969, "youngs_modulus_gpa": 162.266, "mean_coordination": 6.265, "mean_bond_length_angstrom": 2.064, "formation_energy_ev_per_atom": -3.52, "bulk_modulus_gpa": 150.938, "shear_modulus_gpa": 61.426, "failures": [], "structure_from_the_learned_potential": {"cubic_cell_side_angstrom": 10.412, "positions_angstrom": {"Al": [[3.464, 9.001, 10.146], [3.272, 4.11, 6.473], [6.636, 3.515, 10.112], [3.768, 8.575, 2.522], [6.193, 0.509, 9.543], [2.67, 8.09, 7.172]], "O": [[1.215, 0.865, 2.894], [5.739, 2.176, 9.203], [0.211, 1.401, 10.356], [3.521, 2.127, 2.732], [7.69, 4.388, 8.718], [2.799, 4.482, 8.251], [9.777, 8.721, 3.097], [7.133, 5.132, 0.55], [0.596, 5.865, 0.643], [1.63, 3.478, 6.088], [6.53, 0.334, 0.861], [1.977, 9.652, 7.704], [9.9, 0.821, 4.987], [3.453, 5.491, 0.48], [4.876, 9.82, 9.102], [2.209, 10.398, 9.953], [9.824, 8.74, 5.711], [6.246, 1.257, 3.93], [1.959, 8.485, 2.843], [5.471, 4.243, 3.963], [3.638, 10.206, 1.37], [9.893, 9.446, 0.188], [9.165, 6.694, 8.581], [5.387, 5.681, 2.055], [0.413, 5.967, 5.657], [1.582, 3.347, 1.554], [5.273, 4.694, 9.438], [0.139, 3.657, 3.936], [2.148, 0.66, 5.221], [2.574, 4.613, 3.459], [7.638, 1.534, 6.14], [5.203, 0.908, 6.375], [1.383, 6.976, 7.802], [3.514, 2.678, 0.226], [3.46, 5.739, 5.772], [4.462, 7.933, 0.946], [1.935, 8.23, 5.467], [4.262, 8.913, 6.514], [9.802, 9.0, 8.095], [0.34, 4.478, 9.128], [6.958, 9.131, 7.171], [6.419, 7.479, 9.493], [8.752, 1.043, 2.316], [3.772, 2.746, 5.318], [8.843, 7.176, 0.69], [1.889, 7.947, 0.085], [6.369, 7.815, 4.607], [7.961, 5.9, 3.663], [5.698, 6.588, 6.987], [10.359, 1.072, 7.798], [3.945, 7.128, 3.664], [4.735, 9.708, 3.511], [4.992, 3.732, 7.146], [5.811, 3.049, 1.508], [0.468, 6.312, 3.038], [7.955, 3.163, 4.045], [8.543, 6.596, 6.065], [9.495, 3.549, 6.795], [7.022, 4.493, 6.021], [2.806, 2.004, 8.108], [7.91, 0.098, 9.178], [3.685, 7.62, 8.707], [7.826, 9.845, 4.653], [8.133, 2.572, 0.057], [9.18, 4.323, 1.688]], "Ti": [[5.502, 8.249, 7.975], [8.812, 1.022, 0.463], [0.447, 4.537, 2.327], [10.102, 7.228, 6.945], [8.368, 1.3, 4.042], [4.041, 3.148, 9.002], [0.607, 10.225, 9.082], [6.344, 4.986, 7.68], [5.247, 6.313, 0.359]], "Zr": [[0.86, 9.676, 4.288], [8.815, 0.052, 6.736], [3.285, 0.567, 6.823], [2.04, 6.525, 4.346], [1.973, 2.519, 4.198], [5.197, 0.947, 2.195], [5.863, 9.798, 5.18], [2.038, 1.325, 1.12], [5.275, 6.14, 4.827], [0.678, 3.055, 7.792], [1.965, 5.997, 9.511], [9.123, 4.657, 5.278], [3.86, 4.07, 1.965], [8.401, 8.363, 9.517], [0.36, 7.802, 1.459], [5.965, 2.735, 5.455], [8.413, 7.814, 4.385], [9.085, 5.26, 10.148], [7.164, 4.447, 2.51]]}}, "structure_relaxed_by_dft": {"cubic_cell_side_angstrom": 10.4, "positions_angstrom": {"Al": [[3.46, 8.994, 10.123], [3.266, 4.112, 6.467], [6.628, 3.504, 10.095], [3.759, 8.571, 2.513], [6.193, 0.503, 9.506], [2.675, 8.045, 7.153]], "O": [[1.228, 0.855, 2.891], [5.734, 2.172, 9.192], [0.204, 1.401, 10.335], [3.533, 2.125, 2.734], [7.68, 4.38, 8.687], [2.805, 4.478, 8.243], [9.758, 8.728, 3.089], [7.126, 5.118, 0.535], [0.596, 5.862, 0.657], [1.627, 3.462, 6.093], [6.546, 0.339, 0.838], [1.98, 9.598, 7.711], [9.887, 0.838, 4.987], [3.453, 5.483, 0.489], [4.868, 9.805, 9.078], [2.215, 0.004, 9.933], [9.819, 8.736, 5.704], [6.241, 1.255, 3.915], [1.957, 8.471, 2.84], [5.445, 4.223, 3.921], [3.642, 10.19, 1.355], [9.865, 9.446, 0.198], [9.176, 6.675, 8.592], [5.396, 5.692, 2.058], [0.403, 5.958, 5.638], [1.573, 3.332, 1.585], [5.267, 4.686, 9.429], [0.14, 3.66, 3.945], [2.142, 0.66, 5.235], [2.558, 4.628, 3.446], [7.602, 1.531, 6.136], [5.17, 0.908, 6.363], [1.388, 6.934, 7.786], [3.512, 2.668, 0.239], [3.465, 5.736, 5.759], [4.452, 7.917, 0.938], [1.93, 8.214, 5.47], [4.257, 8.885, 6.502], [9.793, 8.975, 8.093], [0.357, 4.44, 9.154], [6.947, 9.115, 7.167], [6.415, 7.454, 9.466], [8.748, 1.052, 2.306], [3.766, 2.777, 5.289], [8.818, 7.165, 0.7], [1.874, 7.957, 0.07], [6.365, 7.824, 4.603], [7.906, 5.897, 3.681], [5.682, 6.582, 6.956], [10.361, 1.052, 7.786], [3.944, 7.126, 3.647], [4.731, 9.702, 3.495], [4.98, 3.722, 7.149], [5.818, 3.043, 1.487], [0.435, 6.32, 3.052], [7.947, 3.16, 4.047], [8.53, 6.596, 6.084], [9.474, 3.543, 6.805], [6.983, 4.505, 5.991], [2.817, 2.002, 8.102], [7.912, 0.113, 9.133], [3.685, 7.596, 8.698], [7.828, 9.841, 4.66], [8.146, 2.599, 0.05], [9.168, 4.332, 1.712]], "Ti": [[5.496, 8.217, 7.944], [8.795, 1.027, 0.46], [0.45, 4.545, 2.336], [10.098, 7.23, 6.934], [8.367, 1.305, 4.041], [4.033, 3.151, 8.998], [0.61, 10.194, 9.08], [6.336, 4.983, 7.663], [5.25, 6.304, 0.358]], "Zr": [[0.864, 9.677, 4.285], [8.785, 0.058, 6.748], [3.268, 0.532, 6.844], [2.041, 6.522, 4.332], [1.971, 2.521, 4.197], [5.196, 0.95, 2.179], [5.855, 9.801, 5.166], [2.035, 1.335, 1.115], [5.29, 6.135, 4.793], [0.674, 3.035, 7.794], [1.964, 5.991, 9.512], [9.107, 4.65, 5.281], [3.875, 4.072, 1.989], [8.388, 8.341, 9.511], [0.34, 7.8, 1.46], [5.933, 2.731, 5.44], [8.411, 7.81, 4.377], [9.078, 5.234, 10.139], [7.161, 4.435, 2.505]]}}, "run_times": ["melt and quench on the learned potential PET-MAD-S 1.6 (with VASP's single points, to correct its pressure), 6 runs (96 to 104 atoms): 6,391 to 9,995 s each on 4 vCPUs (AMD EPYC).", "r²SCAN+rVV10 relaxation in VASP, 6 runs (96 to 104 atoms): 311 to 1,532 s each on 16 vCPUs (AMD EPYC, Intel Xeon).", "r²SCAN response to a field in VASP, 4 runs (96 to 104 atoms): 1,433 to 2,203 s each on 16 vCPUs (AMD EPYC, Intel Xeon).", "r²SCAN+rVV10 force constants in VASP, 4 runs (96 to 104 atoms): 707 to 1,007 s each on 16 vCPUs (AMD EPYC).", "r²SCAN+rVV10 elastic constants in VASP, 6 runs (96 to 104 atoms): 823 to 1,459 s each on 16 vCPUs (AMD EPYC).", "HSE06 levels in VASP, 4 runs (96 to 104 atoms): 268 to 419 s each on 16 vCPUs (AMD EPYC).", "r²SCAN optical spectrum in VASP, 4 runs (96 to 104 atoms): 644 to 2,289 s each on 16 vCPUs (AMD EPYC)."]}